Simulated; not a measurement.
{"formula": "NiPdPt", "space_group": "Cmcm", "property": "relaxed structure and formation energy", "method": {"name": "r²SCAN", "program": "dft", "known_error": "On magnetic metals in our tests, it missed measured formation enthalpies by 0.08 eV per atom and volumes by 2% on average. Its competing phases and elements may have used any of our builds. Put on one zero, their energies agreed within 0.13 meV per atom in nine of ten, but about one magnetic run in fifty ended in another state."}, "notes": ["A learned potential took the relaxation's first steps, and DFT finished it. No distortion of lower symmetry was looked for, except any that an order of spins or orbitals brings, so the crystal may be unstable against one.", "The values with spin–orbit coupling rest on a further run, with no atom moved and the spins started along c. All the others leave it out.", "The hull is built from a list of measured and predicted phases of these elements, in the same method. Most of those were relaxed by a learned potential and then loosely by DFT, which in a few left the potential's cell as it was.", "In our tests the cohesive energies of 22 transition metals missed by 0.4 eV per atom on average, and a compound carries its elements' errors in proportion.", "The states at the Fermi level are averaged over about 0.1 eV.", "The formation energy is relative to ferromagnetic fcc Ni, fcc Pd (ferromagnetic in r²SCAN, unlike the real metal; the moments lower that metal by about 10 meV per Pd atom) and fcc Pt.", "Our list of phases has no other structure of this formula, so none was compared.", "r²SCAN can give a metal moments that are too large, or that the real one lacks, and can choose the wrong order."], "values": {"formation_energy_eV_per_atom": -0.046, "energy_above_hull_meV_per_atom": 46, "cohesive_energy_eV_per_atom": 4.86, "band_gap_eV": 0.0, "states_at_fermi_level_per_eV_per_atom": 0.79, "unenhanced_sommerfeld_coefficient_mJ_per_K2_per_mol_of_atoms": 1.87, "density_g_per_cm3": 14.36, "volume_Å3_per_atom": 13.89, "magnetic_order": "ferromagnetic", "kind_of_order_is_decided_in_this_method": true, "net_moment_μB_per_formula_unit": 1.68, "formation_energy_with_spin_orbit_eV_per_atom": -0.04, "band_gap_with_spin_orbit_eV": 0.0, "states_at_fermi_level_with_spin_orbit_per_eV_per_atom": 0.85, "dimensions_of_bonding": 3, "is_polar": false, "nearest_neighbours_Å": {"Ni–Ni": 2.44, "Ni–Pd": 2.47, "Ni–Pt": 2.59}, "neighbours": {"Ni": "4 Ni (2 at 2.44 and 2 at 2.71 Å), 1 Pd at 2.47 Å and 6 Pt (4 at 2.59 and 2 at 2.72 Å)", "Pd": "1 Ni at 2.47 Å, 6 Pd (2 at 2.71 and 4 at 2.77 Å) and 5 Pt (4 at 2.85 and 1 at 2.88 Å) [cuboctahedron]", "Pt": "6 Ni (4 at 2.59 and 2 at 2.72 Å), 2 Pt at 2.71 Å and 5 Pd (4 at 2.85 and 1 at 2.88 Å)"}, "lowest_mixture_of_other_formulas": [{"formula": "NiPd2Pt", "space_group": "P4mm", "share_of_atoms": 0.667, "formation_energy_eV_per_atom": -0.073, "structure_is_by_analogy": true}, {"formula": "NiPt", "space_group": "P4/mmm", "share_of_atoms": 0.333, "formation_energy_eV_per_atom": -0.132, "structure_is_from": "the Materials Project"}], "energy_above_that_mixture_meV_per_atom": 46}, "structure": {"cell": {"a": 2.706, "b": 15.435, "c": 3.99}, "sites": [["Ni", "4c", 0, 0.0455, 0.25], ["Pd", "4c", 0, 0.2058, 0.25], ["Pt", "4c", 0, 0.3924, 0.25]], "relaxed_in": "r²SCAN", "before_relaxation": {"source": "a calculated one from the Alexandria database", "space_group": "Cmcm", "cell": {"a": 2.717, "b": 15.51, "c": 4.036}, "sites": [["Ni", "4c", 0, 0.0418, 0.25], ["Pd", "4c", 0, 0.2062, 0.25], ["Pt", "4c", 0, 0.3912, 0.25]]}}, "run_times": {"relaxation_and_ground_state": ["The learned potential PET-OMat, first guess at the structure, which DFT may not use (6 atoms): 11 s on 4 vCPUs (AMD EPYC).", "r²SCAN single point, 8 runs (6 atoms): from 8 s (120 k-points, spin-polarised) to 31 s (800 k-points, spin-polarised, light settings) on 4 vCPUs (AMD EPYC), summing to 2.9 min.", "r²SCAN single point, 10 runs (spin-polarised): from 10 s (12 atoms, 280 k-points, light settings) to 62 s (24 atoms, 200 k-points, light settings) on 16 vCPUs (AMD EPYC), summing to 4.2 min.", "r²SCAN relaxation, 3 runs (spin-polarised): from 17 s (6 atoms, 450 k-points, 6 steps) to 30 s (12 atoms, 594 k-points, 4 steps) on 16 vCPUs (AMD EPYC), summing to 69 s.", "r²SCAN single point with band energies (6 atoms, 1,188 k-points, bands at 432 k-points, spin-polarised): 20 s on 16 vCPUs (AMD EPYC).", "r²SCAN single point with density of states (6 atoms, 288 k-points, 2,304-point k-mesh for the density of states, spin-polarised): 13 s on 16 vCPUs (AMD EPYC).", "r²SCAN+SOC single point with density of states (6 atoms, 288 k-points, 2,304-point k-mesh for the density of states): 36 s on 16 vCPUs (AMD EPYC).", "Together these used 1.9 vCPU-hours."]}}